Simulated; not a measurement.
{"formula": "Ba4SnP", "space_group": "C2/c", "property": "Mössbauer parameters", "of": {"nucleus": "119Sn"}, "method": {"name": "r²SCAN", "program": "dft", "known_error": "In our tests its isomer shifts missed 27 measured ones by 0.12 mm/s on average, and its splittings were typically a quarter off, and too large for tin(II)."}, "notes": ["The parameters are for atoms at rest. Velocities are for the γ ray of 23.87 keV. The splitting has the sign of eQVzz, for the excited level's tabulated quadrupole moment Q of −132 mb (Stone, IAEA, INDC(NDS)-0833, 2021).", "The hyperfine field rests on the calculated magnetic order, leaves out its orbital and dipolar parts, and isn't given as a value. At Sb in Pd₂MnSb it was 15% too large (Phys. Rev. C 13, OSTI 7362589).", "The isomer shift is against CaSnO₃ or SnO₂, from the density at the nucleus by a straight line that is fitted to the measured shifts of 27 sites. How well it ranks similar crystals hasn't been tested.", "Spin–orbit coupling is left out, which can move the gradients at and beside Sn. In our tests it moved some heavy elements' by next to nothing, and Bi's in Bi₂Se₃ by over half.", "The gradients are those of the magnetic state, whose order, uneven filling of the orbitals or slight distortion can give a site a gradient or an asymmetry that the structure's symmetry forbids."], "caution": "The crystal's structure or ground state is in some doubt; see the notes after the results.", "structure": {"cell": {"a": 10.456, "b": 16.767, "c": 8.075, "beta": 126.56}, "sites": [["Ba", "8f", 0.1365, 0.2014, 0.1369], ["Ba", "8f", 0.2389, 0.4646, 0.2688], ["Sn", "4e", 0, 0.6341, 0.25], ["P", "4e", 0, 0.0576, 0.25]], "relaxed_in": "r²SCAN", "starting_structure": "a calculated one from the Alexandria database"}, "values": {"sites": {"Sn": {"isomer_shift_mm_per_s": 1.95, "quadrupole_splitting_mm_per_s": -0.45, "Vzz_1e21_V_per_m2": 4.96, "asymmetry": 0.77, "Vzz_axis": "at 75° to its shortest bond (to Ba)", "contact_hyperfine_field_T": null}}}, "ground_state": {"method": "r²SCAN", "program": "dft", "energy_above_hull_meV_per_atom": 68, "magnetic_order": "ferromagnetic", "kind_of_order_is_decided_in_this_method": false}, "notes_on_the_results": {"notes": ["At Sn the calculation gives a contact hyperfine field of +6.8 T, counted as positive along the crystal's net spin moment.", "By Löwdin's projections, Sn's valence shell holds 1.44 s and 3.38 p electrons, of which the p orbital along the axis of Vzz holds 1.11 electrons, and the two across it 1.13 each on average. These counts move charge from anions to cations, so they compare only between sites with like neighbours, and to about 0.03 electron. In our tests an imbalance of under 0.2 electron followed the gradient poorly. In a few test crystals an s electron was worth about +3.6 mm/s of shift, and a p electron −0.4.", "The remaining notes are on the crystal's structure and ground state.", "The magnetic order is undecided, since a rougher run with opposed spins, which are slight within the atomic spheres, ended near or below parallel spins and wasn't followed up. DFT often gives a metal weak moments that the real one lacks, so this one's may not be real."]}, "run_times": {"this_property": ["r²SCAN single point with electric field gradients, 2 runs (12 atoms, spin-polarised): 2.9 min (320 k-points) and 3.8 min (175 k-points) on 16 vCPUs (Intel Xeon).", "r²SCAN single point (12 atoms, 175 k-points, spin-polarised): 38 s on 16 vCPUs (AMD EPYC).", "Together these used 2.0 vCPU-hours."]}}